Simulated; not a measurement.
{"formula": "ZnSn0.25Ge0.75As2", "space_group": "I-42d", "property": "random alloy", "of": {"alloy": "ZnSn1-xGexAs2", "x": 0.75}, "method": {"name": "r²SCAN+rVV10 on a special quasirandom cell of 96 atoms, at 0 K and without the entropy of mixing; the gap is HSE06's without spin–orbit coupling, self-consistent on one k-point, plus what a dense mesh adds in the end members, and with degenerate band edges averaged", "program": "The DFT code, and icet 4.0 for the arrangement", "known_error": "In our tests on 14 alloys of tetrahedral semiconductors, the gap (with spin–orbit coupling, where that was calculated) was on average 0.2 eV narrower than the measured one (mostly at low temperature); outside the nitrides the bowing was on average 0.1 eV off, and usually too small; and six alloys' interaction parameters lay on average 0.03 eV from those fitted to phase diagrams, usually above."}, "notes": ["The gap with spin–orbit coupling is HSE06's, less the 0.08 eV that the coupling takes from the end members' gaps in r²SCAN+rVV10, in proportion.", "The distances are means over each shared site's 4 nearest atoms.", "The formation energy is relative to hcp Zn, diamond Ge, grey Sn and grey As.", "Coordinates of k are in the reciprocal axes of the conventional cell."], "structure": {"cell": {"a": 5.696, "c": 11.307}, "sites": [["Zn", "4a", 0, 0, 0], [{"Sn": 0.25, "Ge": 0.75}, "4b", 0, 0, 0.5], ["As", "8d", 0.2444, 0.25, 0.125]], "relaxed_in": "r²SCAN+rVV10", "starting_structure": "one between the relaxed ZnSnAs2 and ZnGeAs2, both begun in the structure of ZnSnAs2, which is a measured one from the Crystallography Open Database"}, "values": {"band_gap_eV": 0.98, "band_gap_with_spin_orbit_eV": 0.9, "gap_type": "direct", "valence_top_at": "Γ", "conduction_bottom_at": "Γ", "gaps_to_the_conduction_edge_at_other_points_eV": {"zone-boundary point k = (0.5, 0.5, 0)": 1.3}, "bowing_at_this_x_eV": 0.28, "end_members_gaps_in_this_structure_eV": {"ZnSnAs2": 0.76, "ZnGeAs2": 1.12}, "mixing_energy_meV_per_atom": 5.5, "interaction_parameter_eV_per_shared_site": 0.117, "formation_energy_eV_per_atom": -0.218, "density_g_per_cm3": 5.42, "volume_Å3_per_atom": 22.93, "volume_above_vegards_law_percent": 0.1, "mean_nearest_neighbour_distances_Å": {"Sn–As": 2.59, "Ge–As": 2.44}}, "ground_state": {"method": "r²SCAN+rVV10", "program": "dft", "energy_above_hull_meV_per_atom": 5}, "notes_on_the_results": {"notes": ["The structure is the supercell's average, in ZnSnAs2's symmetry, and the atoms lie up to 0.16 Å from its sites. A learned potential took the relaxation's first steps, and DFT finished it."]}, "run_times": {"this_property": ["r²SCAN+rVV10 single point, 6 runs (8 atoms): from 6 s (75 k-points) to 12 s (75 k-points, spin-polarised) on 4 vCPUs (AMD EPYC), summing to 54 s.", "r²SCAN+rVV10 relaxation (8 atoms, 5×5×5 k-mesh, 5 steps): 11 s on 4 vCPUs (AMD EPYC).", "r²SCAN+rVV10 single point with band energies, 2 runs (8 atoms, 147 k-points): 7 s (bands at 3 k-points) and 15 s (bands at 70 k-points) on 4 vCPUs (AMD EPYC).", "r²SCAN+rVV10+SOC single point with band energies, 2 runs (8 atoms, 75 k-points): 11 s (bands at 8 k-points) and 13 s (with a search for the band edges over many further k-points) on 16 vCPUs (AMD EPYC).", "The learned potential PET-MAD, first guess at the structure, which DFT may not use (8 atoms): 8 s on 4 vCPUs (AMD EPYC).", "r²SCAN+rVV10 single point, 5 runs (8 atoms): from 12 s (75 k-points, spin-polarised) to 14 s (96 k-points) on 4 vCPUs (AMD EPYC), summing to 64 s.", "r²SCAN+rVV10 relaxation (8 atoms, 5×5×5 k-mesh, 5 steps): 15 s on 4 vCPUs (AMD EPYC).", "r²SCAN+rVV10 relaxation (96 atoms, 2×2×2 k-mesh, 5 steps): 2.2 min on 16 vCPUs (AMD EPYC).", "r²SCAN+rVV10 single point with band energies, 4 runs (8 atoms): from 8 s (12 k-points, bands at 4 k-points) to 12 s (147 k-points, bands at 70 k-points) on 4 vCPUs (AMD EPYC), summing to 38 s.", "r²SCAN+rVV10 single point with band energies (96 atoms, 1 k-point, bands at 3 k-points): 33 s on 16 vCPUs (AMD EPYC).", "The learned potential PET-MAD, relaxations of the shaken end members, with the choice of their supercell (96 atoms): 27 s on 4 vCPUs (Intel Xeon).", "HSE06 single point with band energies, 4 runs (8 atoms, bands at 4 k-points): from 18 s (12 k-points) to 25 s (75 k-points) on 16 vCPUs (AMD EPYC), summing to 87 s.", "icet and the learned potential PET-MAD, search for a special quasirandom structure, and its relaxation to start DFT from (96 atoms): 71 s on 4 vCPUs (AMD EPYC).", "r²SCAN+rVV10+SOC single point with band energies, 2 runs (8 atoms, 12 k-points, bands at 4 k-points): 19 to 20 s each on 4 vCPUs (AMD EPYC).", "HSE06 single point with unfolded bands (96 atoms, 1 k-point, bands at 2 k-points): 24 min on 32 vCPUs (AMD EPYC).", "Together these used 14 vCPU-hours.", "Of these, the runs added for a random alloy's supercell (methods run: r²SCAN+rVV10, a learned potential, HSE06, r²SCAN+rVV10+SOC) used 14 vCPU-hours.", "A calculation may also rest on runs that weren't added for it.", "Its runs, timed or not, include those on its pure end members."]}}